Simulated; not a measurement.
{"formula": "U(BH4)4", "space_group": "Cmcm", "property": "electronic permittivity and Born charges", "method": {"name": "HSE06 perturbation theory, with the ions held, on the structure from r²SCAN+rVV10, in its magnetic order", "program": "dft", "known_error": "In our tests of HSE06 on 15 magnetic insulators, beside four in which it gave no value or didn't finish, the electronic permittivity was typically 6% from the measured one, and no crystal's mean error was much over 10%, except in two compounds of Eu, whose values were 20 and 51% too high, but no tested crystal was made of layers or chains."}, "notes": ["The indices and the reflectance, at normal incidence, hold well below the gap and above the vibrations, and the polarisability is by Clausius and Mossotti's relation. A single permittivity is a mean over directions, and the single index and the reflectance follow from the mean electronic permittivity. The principal indices are listed lowest first, and the birefringence is their spread.", "Tensors have x along a and y in the plane of a and b, and a Born tensor is that of the atom at its site's listed position, with a row for each direction of the field. An element's sites are numbered in the structure's order.", "The values leave out spin–orbit coupling.", "The remaining notes are on the crystal's structure and ground state.", "A real form can lie above another if it is made at high pressure or temperature. DFT can also misrank two forms, as r²SCAN puts rutile above anatase, and hcp Co above bcc.", "A partly filled 5f shell has several states in r²SCAN, and a calculation can end in one that is up to 0.1 eV per atom above the lowest, with another gap and another ranking of the magnetic orders.", "The ground state's moments on uranium are the spins alone, without the orbital moments that spin–orbit coupling brings. The real moments on uranium, and their order, may be quite different, or they may vanish.", "r²SCAN puts the filled 5f levels of uranium too high and the empty ones too low, so the real gap may be much wider than r²SCAN's.", "r²SCAN+rVV10 can choose the wrong magnetic order, or give one to a crystal that really has none."], "caution": "Some of these results are doubtful; see the notes after them.", "values": {"electronic_permittivity": 3.21, "refractive_index": 1.79, "principal_refractive_indices": [1.774, 1.786, 1.815], "birefringence": 0.041, "reflectance_below_the_gap": 0.08, "electronic_polarisability_Å3_per_formula_unit": 18.0, "electronic_permittivity_tensor": [[3.19, 0, 0], [0, 3.3, 0], [0, 0, 3.15]], "born_charges_e": [{"site": "U", "mean": 4.06, "tensor": [[3.77, 0, 0], [0, 4.34, 0], [0, 0, 4.07]]}, {"site": "B1", "mean": 0.18, "tensor": [[0.22, 0, 0], [0, -0.03, -0.06], [0, 0.04, 0.33]]}, {"site": "B2", "mean": 0.35, "tensor": [[0.69, -0.14, 0], [-0.4, 0.26, 0], [0, 0, 0.11]]}, {"site": "H1", "mean": -0.2, "tensor": [[-0.09, 0, 0], [0, -0.08, -0.06], [0, -0.1, -0.42]]}, {"site": "H2", "mean": -0.3, "tensor": [[-0.09, 0, 0], [0, -0.17, 0.04], [0, -0.11, -0.66]]}, {"site": "H3", "mean": -0.4, "tensor": [[-0.8, -0.19, 0], [-0.53, -0.37, 0], [0, 0, -0.02]]}, {"site": "H4", "mean": -0.37, "tensor": [[-0.47, 0.41, 0], [0.37, -0.65, 0], [0, 0, 0]]}, {"site": "H5", "mean": -0.29, "tensor": [[-0.19, 0.1, -0.05], [0.1, -0.13, 0.08], [-0.14, 0.15, -0.54]]}, {"site": "H6", "mean": -0.35, "tensor": [[-0.48, -0.4, -0.18], [-0.42, -0.44, -0.18], [-0.02, 0.01, -0.15]]}]}, "structure": {"cell": {"a": 7.883, "b": 7.794, "c": 11.596}, "sites": [["U", "4c", 0, 0.1954, 0.25], ["B", "8f", 0, 0.2648, 0.0392], ["B", "8g", 0.2135, 0.9046, 0.25], ["H", "8f", 0, 0.3014, 0.5606], ["H", "8f", 0, 0.3913, 0.104], ["H", "8g", 0.1375, 0.4531, 0.25], ["H", "8g", 0.2024, 0.7474, 0.25], ["H", "16h", 0.1266, 0.182, 0.0707], ["H", "16h", 0.1475, 0.0405, 0.662]], "relaxed_in": "r²SCAN+rVV10", "starting_structure": "a calculated one from the Materials Project"}, "ground_state": {"method": "r²SCAN+rVV10", "program": "dft", "energy_above_hull_meV_per_atom": 7, "magnetic_order": "ferromagnetic", "kind_of_order_is_decided_in_this_method": false}, "notes_on_the_results": {"notes": ["Light that passes straight through the layers has indices of 1.786 and 1.815, which differ by 0.029.", "Where the gap without exact exchange is narrow or closed, as it is here, HSE06's electronic permittivity can be far off.", "The structure's stability wasn't tested in HSE06. In r²SCAN+rVV10 a vibration at Γ is imaginary, at 166i cm⁻¹.", "The remaining notes are on the crystal's structure and ground state.", "The crystal lies 7 meV per atom above another structure of this formula, one from the Materials Project in space group P4_32_12.", "The magnetic order is undecided, since the lowest states are too close to rank with confidence."]}, "run_times": {"this_property": ["HSE06 single point (42 atoms, 32 k-points, spin-polarised): 3.1 min on 16 vCPUs (AMD EPYC).", "HSE06 DFPT permittivity and Born charges with their ground state (42 atoms, 32 k-points, spin-polarised): 26 min on 32 vCPUs (AMD EPYC).", "Together these used 15 vCPU-hours."]}}